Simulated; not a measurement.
{"material": "Si₀.₅₃₁₂₅Ge₀.₄₆₈₇₅/Si on Si(001)", "family": "junctions of silicon, germanium and tin", "design": {"substrate": "Si", "face": "001", "first": "Si0.53125Ge0.46875", "second": "Si"}, "junction": "Si₀.₅₃₁₂₅Ge₀.₄₆₈₇₅/Si on Si(001)", "substrate": "Si", "face": "001", "method": "VASP. Each layer is strained to the substrate's lattice and relaxed in r²SCAN+rVV10. Its band edges are HSE06's, plus the shift that spin–orbit coupling gives the valence edge in r²SCAN. A superlattice of the two, relaxed in r²SCAN, lines them up. An alloy's conduction edge is the centre of its lowest unfolded valley. Its valence edge comes from the centre of its cell's three top levels, split again by the standard three-band formula, with its parents' calculated splitting under this strain and the cell's own strength of spin–orbit coupling.", "check_against_measurements": {"summary": "Against 19 measured junctions on (001), the barrier for holes missed by 0.10 eV on average, which passed narrowly. Most were measured by only one laboratory each, 17 have pure silicon as one side, and only three differ in tin, by up to 10%. The four barriers for electrons all join silicon to alloys with at most 35% germanium, so those in germanium-rich or tin alloys are unchecked, as are junctions of germanium with its tin alloys, the (110) face and the gaps.", "properties": {"barrier for holes": {"bar": "met", "least_change_taken_as_resolved": "0.2 eV"}, "barrier for electrons": {"bar": "missed, with only four measured junctions against the six needed, though those were 0.05 eV off on average", "least_change_taken_as_resolved": "0.2 eV"}}}, "limits": "The atoms are at rest and the interfaces abrupt. Each layer is taken as coherent and uniform, whether or not it could be grown so. This method's gaps are mostly too small, by up to about 0.3 eV in cubic III–V compounds, 0.5 in cubic II–VI ones and 0.9 in ZnO, so it can close a narrow gap that is really open. Against the centre of the top levels in cells of 256 atoms, in r²SCAN without spin–orbit coupling, an alloy's valence edge was mostly within 0.04 eV, but up to 0.12 too low in alloys of very unlike anions, whose highest, partly localised level lay up to 0.18 above it. The small cell also mixes the valleys, so the conduction edge can lie 0.3 eV above the cell's lowest level, and is then uncertain by about 0.1.", "definition": "A barrier is the step in energy that a carrier meets in passing from the first layer into the second, as the mean of the superlattice's two interfaces. For electrons it is the second layer's conduction edge less the first's, and for holes the first layer's valence edge less the second's.", "barriers_eV": {"HSE06": {"electrons": -0.165, "holes": 0.447}, "HSE06 with spin–orbit coupling": {"electrons": -0.165, "holes": 0.489}}, "alignment_as_calculated": "of type II, with electrons in the second layer and holes in the first, whose edges lie 0.63 eV apart, though its smaller barrier is near enough to zero for the method's error to change the type", "first_layer": {"material": "Si0.53125Ge0.46875", "cell": "one special quasirandom structure of 32 atoms", "unstrained_a_by_Vegards_law_A": 5.534, "mean_strain_in_plane_percent": -1.84, "strain_along_growth_axis_percent": 1.13, "mean_tensile_stress_in_plane_GPa": -3.0, "mean_bond_lengths_A": {"Ge–Ge": 2.418, "Si–Ge": 2.378, "Si–Si": 2.341}, "band_gap_eV": {"HSE06": 0.856, "HSE06 with spin–orbit coupling": 0.799}, "HSE06_valleys_above_conduction_edge_eV": {"Δ": [0.0, 0.0, 0.25], "X": [0.15, 0.15, 0.34], "L": [0.63, 0.66, 0.66, 0.65], "Γ": [1.91]}, "splitting_of_top_two_valence_bands_from_its_parents_under_this_strain_eV": 0.087, "small_cells_own_highest_level_above_the_valence_edge_eV": 0.004, "structure_before_relaxing": {"cell_A": [[7.682, 0.0, 0.0], [0.0, 7.682, 0.0], [0.0, 0.0, 11.263]], "symbols": ["Ge", "Si", "Si", "Ge", "Ge", "Si", "Ge", "Si", "Ge", "Si", "Si", "Si", "Si", "Si", "Ge", "Ge", "Si", "Ge", "Si", "Si", "Si", "Ge", "Ge", "Ge", "Si", "Ge", "Si", "Ge", "Si", "Ge", "Ge", "Si"], "positions_A": [[0.0, 0.0, 0.704], [1.92, 0.0, 2.112], [1.92, 1.92, 3.52], [0.0, 1.92, 4.928], [0.0, 0.0, 6.336], [1.92, 0.0, 7.743], [1.92, 1.92, 9.151], [0.0, 1.92, 10.559], [0.0, 3.841, 0.704], [1.92, 3.841, 2.112], [1.92, 5.762, 3.52], [0.0, 5.762, 4.928], [0.0, 3.841, 6.336], [1.92, 3.841, 7.743], [1.92, 5.762, 9.151], [0.0, 5.762, 10.559], [3.841, 0.0, 0.704], [5.762, 0.0, 2.112], [5.762, 1.92, 3.52], [3.841, 1.92, 4.928], [3.841, 0.0, 6.336], [5.762, 0.0, 7.743], [5.762, 1.92, 9.151], [3.841, 1.92, 10.559], [3.841, 3.841, 0.704], [5.762, 3.841, 2.112], [5.762, 5.762, 3.52], [3.841, 5.762, 4.928], [3.841, 3.841, 6.336], [5.762, 3.841, 7.743], [5.762, 5.762, 9.151], [3.841, 5.762, 10.559]]}, "structure_after_relaxing": {"cell_A": [[7.682, 0.0, 0.0], [0.0, 7.682, 0.0], [0.0, 0.0, 11.193]], "symbols": ["Ge", "Si", "Si", "Ge", "Ge", "Si", "Ge", "Si", "Ge", "Si", "Si", "Si", "Si", "Si", "Ge", "Ge", "Si", "Ge", "Si", "Si", "Si", "Ge", "Ge", "Ge", "Si", "Ge", "Si", "Ge", "Si", "Ge", "Ge", "Si"], "positions_A": [[0.03, 0.03, 0.72], [1.945, -0.001, 2.129], [1.959, 1.923, 3.477], [0.014, 1.946, 4.864], [0.03, -0.029, 6.275], [1.949, 0.001, 7.67], [1.904, 1.925, 9.06], [0.017, 1.921, 10.491], [0.03, 3.811, 0.72], [1.949, 3.841, 2.124], [1.906, 5.757, 3.478], [0.016, 5.737, 4.865], [0.03, 3.868, 6.274], [1.926, 3.841, 7.649], [1.963, 5.758, 9.059], [0.015, 5.761, 10.49], [3.811, -0.028, 0.722], [5.735, -0.001, 2.13], [5.723, 1.924, 3.528], [3.826, 1.921, 4.897], [3.812, 0.028, 6.275], [5.731, 0.001, 7.671], [5.779, 1.926, 9.118], [3.824, 1.924, 10.543], [3.811, 3.869, 0.721], [5.731, 3.841, 2.124], [5.779, 5.757, 3.529], [3.828, 5.761, 4.898], [3.813, 3.814, 6.275], [5.758, 3.841, 7.647], [5.717, 5.757, 9.118], [3.822, 5.758, 10.54]]}}, "second_layer": {"material": "Si", "cell": "four atoms", "unstrained_a_by_Vegards_law_A": 5.432, "mean_strain_in_plane_percent": 0.0, "strain_along_growth_axis_percent": 0.0, "mean_tensile_stress_in_plane_GPa": 0.0, "mean_bond_lengths_A": {"Si–Si": 2.352}, "band_gap_eV": {"HSE06": 1.138, "HSE06 with spin–orbit coupling": 1.123}, "HSE06_valleys_above_conduction_edge_eV": {"Δ": [-0.0, -0.0, 0.0], "X": [0.15, 0.15, 0.15], "L": [1.1, 1.1, 1.1, 1.1], "Γ": [2.18]}, "r2SCAN_splitting_of_top_two_valence_bands_eV": 0.0, "structure_before_relaxing": {"cell_A": [[3.841, 0.0, 0.0], [0.0, 3.841, 0.0], [0.0, 0.0, 5.432]], "symbols": ["Si", "Si", "Si", "Si"], "positions_A": [[0.0, 0.0, 0.679], [1.92, 0.0, 2.037], [1.92, 1.92, 3.395], [0.0, 1.92, 4.753]]}, "structure_after_relaxing": {"cell_A": [[3.841, 0.0, 0.0], [0.0, 3.841, 0.0], [0.0, 0.0, 5.432]], "symbols": ["Si", "Si", "Si", "Si"], "positions_A": [[0.0, 0.0, 0.679], [1.92, 0.0, 2.037], [1.92, 1.92, 3.395], [0.0, 1.92, 4.753]]}}, "superlattice_before_relaxing": {"cell_A": [[7.682, 0.0, 0.0], [0.0, 7.682, 0.0], [0.0, 0.0, 33.085]], "symbols": ["Ge", "Si", "Si", "Ge", "Ge", "Si", "Ge", "Si", "Ge", "Si", "Si", "Si", "Si", "Si", "Ge", "Ge", "Si", "Ge", "Si", "Si", "Si", "Ge", "Ge", "Ge", "Si", "Ge", "Si", "Ge", "Si", "Ge", "Ge", "Si", "Ge", "Si", "Si", "Ge", "Ge", "Si", "Si", "Si", "Si", "Ge", "Si", "Si", "Si", "Ge", "Si", "Ge", "Si", "Si", "Si", "Si", "Si", "Si", "Si", "Si", "Si", "Si", "Si", "Si", "Si", "Si", "Si", "Si", "Si", "Si", "Si", "Si", "Si", "Si", "Si", "Si", "Si", "Si", "Si", "Si", "Si", "Si", "Si", "Si", "Si", "Si", "Si", "Si", "Si", "Si", "Si", "Si", "Si", "Si", "Si", "Si", "Si", "Si", "Si", "Si"], "positions_A": [[0.03, 0.03, 0.72], [1.945, 7.681, 2.129], [1.959, 1.923, 3.477], [0.014, 1.946, 4.864], [0.03, 7.653, 6.275], [1.949, 0.001, 7.67], [1.904, 1.925, 9.06], [0.017, 1.921, 10.491], [0.03, 3.811, 0.72], [1.949, 3.841, 2.124], [1.906, 5.757, 3.478], [0.016, 5.737, 4.865], [0.03, 3.868, 6.274], [1.926, 3.841, 7.649], [1.963, 5.758, 9.059], [0.015, 5.761, 10.49], [3.811, 7.654, 0.722], [5.735, 7.681, 2.13], [5.723, 1.924, 3.528], [3.826, 1.921, 4.897], [3.812, 0.028, 6.275], [5.731, 0.001, 7.671], [5.779, 1.926, 9.118], [3.824, 1.924, 10.543], [3.811, 3.869, 0.721], [5.731, 3.841, 2.124], [5.779, 5.757, 3.529], [3.828, 5.761, 4.898], [3.813, 3.814, 6.275], [5.758, 3.841, 7.647], [5.717, 5.757, 9.118], [3.822, 5.758, 10.54], [0.03, 0.03, 11.913], [1.945, 7.681, 13.322], [1.959, 1.923, 14.67], [0.014, 1.946, 16.057], [0.03, 3.811, 11.913], [1.949, 3.841, 13.317], [1.906, 5.757, 14.67], [0.016, 5.737, 16.058], [3.811, 7.654, 11.915], [5.735, 7.681, 13.323], [5.723, 1.924, 14.721], [3.826, 1.921, 16.09], [3.811, 3.869, 11.914], [5.731, 3.841, 13.317], [5.779, 5.757, 14.722], [3.828, 5.761, 16.091], [0.0, 0.0, 17.468], [1.92, 0.0, 18.826], [1.92, 1.92, 20.184], [0.0, 1.92, 21.542], [0.0, 0.0, 22.9], [1.92, 0.0, 24.258], [1.92, 1.92, 25.616], [0.0, 1.92, 26.974], [0.0, 0.0, 28.332], [1.92, 0.0, 29.69], [1.92, 1.92, 31.048], [0.0, 1.92, 32.406], [0.0, 3.841, 17.468], [1.92, 3.841, 18.826], [1.92, 5.762, 20.184], [0.0, 5.762, 21.542], [0.0, 3.841, 22.9], [1.92, 3.841, 24.258], [1.92, 5.762, 25.616], [0.0, 5.762, 26.974], [0.0, 3.841, 28.332], [1.92, 3.841, 29.69], [1.92, 5.762, 31.048], [0.0, 5.762, 32.406], [3.841, 0.0, 17.468], [5.762, 0.0, 18.826], [5.762, 1.92, 20.184], [3.841, 1.92, 21.542], [3.841, 0.0, 22.9], [5.762, 0.0, 24.258], [5.762, 1.92, 25.616], [3.841, 1.92, 26.974], [3.841, 0.0, 28.332], [5.762, 0.0, 29.69], [5.762, 1.92, 31.048], [3.841, 1.92, 32.406], [3.841, 3.841, 17.468], [5.762, 3.841, 18.826], [5.762, 5.762, 20.184], [3.841, 5.762, 21.542], [3.841, 3.841, 22.9], [5.762, 3.841, 24.258], [5.762, 5.762, 25.616], [3.841, 5.762, 26.974], [3.841, 3.841, 28.332], [5.762, 3.841, 29.69], [5.762, 5.762, 31.048], [3.841, 5.762, 32.406]]}, "superlattice_after_relaxing": {"cell_A": [[7.682, 0.0, 0.0], [0.0, 7.682, 0.0], [0.0, 0.0, 33.085]], "symbols": ["Ge", "Si", "Si", "Ge", "Ge", "Si", "Ge", "Si", "Ge", "Si", "Si", "Si", "Si", "Si", "Ge", "Ge", "Si", "Ge", "Si", "Si", "Si", "Ge", "Ge", "Ge", "Si", "Ge", "Si", "Ge", "Si", "Ge", "Ge", "Si", "Ge", "Si", "Si", "Ge", "Ge", "Si", "Si", "Si", "Si", "Ge", "Si", "Si", "Si", "Ge", "Si", "Ge", "Si", "Si", "Si", "Si", "Si", "Si", "Si", "Si", "Si", "Si", "Si", "Si", "Si", "Si", "Si", "Si", "Si", "Si", "Si", "Si", "Si", "Si", "Si", "Si", "Si", "Si", "Si", "Si", "Si", "Si", "Si", "Si", "Si", "Si", "Si", "Si", "Si", "Si", "Si", "Si", "Si", "Si", "Si", "Si", "Si", "Si", "Si", "Si"], "positions_A": [[0.024, 0.006, 0.707], [1.947, 7.68, 2.111], [1.958, 1.924, 3.461], [0.016, 1.946, 4.855], [0.031, 7.651, 6.266], [1.95, 0.001, 7.665], [1.904, 1.925, 9.057], [0.02, 1.921, 10.494], [0.023, 3.834, 0.705], [1.952, 3.841, 2.102], [1.91, 5.756, 3.462], [0.017, 5.735, 4.853], [0.031, 3.869, 6.265], [1.926, 3.841, 7.643], [1.964, 5.757, 9.056], [0.017, 5.761, 10.492], [3.819, 7.675, 0.707], [5.734, 7.68, 2.126], [5.725, 1.924, 3.521], [3.825, 1.922, 4.885], [3.811, 0.029, 6.266], [5.73, 0.001, 7.666], [5.779, 1.926, 9.118], [3.823, 1.925, 10.546], [3.818, 3.848, 0.696], [5.727, 3.841, 2.116], [5.776, 5.756, 3.522], [3.827, 5.761, 4.891], [3.812, 3.812, 6.267], [5.758, 3.841, 7.642], [5.716, 5.756, 9.117], [3.82, 5.756, 10.545], [0.033, 0.03, 11.918], [1.947, 7.681, 13.332], [1.961, 1.919, 14.688], [0.008, 1.922, 16.071], [0.033, 3.811, 11.92], [1.947, 3.841, 13.335], [1.9, 5.762, 14.689], [0.009, 5.761, 16.083], [3.81, 7.654, 11.92], [5.735, 7.681, 13.324], [5.724, 1.92, 14.724], [3.835, 1.92, 16.101], [3.809, 3.869, 11.926], [5.734, 3.841, 13.325], [5.786, 5.761, 14.724], [3.836, 5.762, 16.091], [0.006, -0.019, 17.463], [1.917, 0.001, 18.828], [1.917, 1.92, 20.186], [-0.001, 1.921, 21.545], [-0.001, -0.001, 22.901], [1.92, 0.0, 24.259], [1.919, 1.921, 25.619], [-0.002, 1.921, 26.98], [-0.002, -0.0, 28.339], [1.923, -0.0, 29.691], [1.931, 1.919, 31.048], [0.005, 1.92, 32.385], [0.006, 3.862, 17.463], [1.918, 3.841, 18.83], [1.921, 5.762, 20.186], [-0.001, 5.762, 21.541], [-0.001, 3.842, 22.901], [1.92, 3.841, 24.26], [1.919, 5.762, 25.619], [-0.002, 5.761, 26.979], [-0.002, 3.841, 28.341], [1.924, 3.841, 29.692], [1.924, 5.762, 31.048], [0.006, 5.762, 32.397], [3.836, 0.021, 17.477], [5.766, 0.001, 18.818], [5.766, 1.92, 20.18], [3.842, 1.921, 21.539], [3.842, 0.001, 22.9], [5.761, 0.0, 24.26], [5.762, 1.921, 25.618], [3.842, 1.921, 26.975], [3.842, 0.0, 28.333], [5.757, -0.0, 29.7], [5.748, 1.92, 31.063], [3.832, 1.918, 32.434], [3.836, 3.82, 17.476], [5.765, 3.841, 18.819], [5.761, 5.762, 20.179], [3.842, 5.761, 21.542], [3.842, 3.84, 22.901], [5.761, 3.841, 24.26], [5.762, 5.762, 25.618], [3.842, 5.761, 26.976], [3.842, 3.841, 28.334], [5.757, 3.841, 29.701], [5.756, 5.762, 31.064], [3.833, 5.764, 32.424]]}, "run_times": ["r²SCAN+rVV10 relaxation of a strained layer in VASP, 2 runs (4 to 32 atoms): 43 to 1,197 s each on 16 vCPUs (AMD EPYC).", "r²SCAN and HSE06 levels of a strained layer in VASP, 2 runs (4 to 32 atoms): 32 to 1,871 s each on 16 vCPUs (AMD EPYC, Intel Xeon).", "r²SCAN levels of a strained layer, without and with spin–orbit coupling, in VASP, 2 runs (4 to 32 atoms): 29 to 416 s each on 16 vCPUs (AMD EPYC, Intel Xeon).", "r²SCAN relaxation of the superlattice in VASP (96 atoms): 238 s on 60 vCPUs (Intel Xeon)."]}